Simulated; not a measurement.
{"formula": "SrCaSi2", "space_group": "Amm2", "property": "relaxed structure and formation energy", "method": {"name": "r²SCAN", "program": "dft", "known_error": "On alloys and other crystals with few anions or none in our tests, it missed measured formation enthalpies by 0.05 eV per atom and volumes by 1.5% on average. Its competing phases and elements may have used any of our builds. Put on one zero, their energies agreed within 0.13 meV per atom in nine of ten, but about one magnetic run in fifty ended in another state."}, "notes": ["A learned potential took the relaxation's first steps, and DFT finished it. No distortion of lower symmetry was looked for, except any that an order of spins or orbitals brings, so the crystal may be unstable against one.", "The hull is built from a list of measured and predicted phases of these elements, in the same method. Most of those were relaxed by a learned potential and then loosely by DFT, which in a few left the potential's cell as it was.", "The states at the Fermi level are averaged over about 0.1 eV.", "A label such as Si1 counts that element's sites, in the structure's order.", "The formation energy is relative to fcc Sr (ferromagnetic in r²SCAN, unlike the real metal; the moments lower that metal by about 8 meV per Sr atom), fcc Ca and diamond Si.", "Our list of phases has no other structure of this formula, so none was compared."], "structure": {"cell": {"a": 3.977, "b": 4.672, "c": 11.096}, "sites": [["Sr", "2a", 0, 0, 0], ["Ca", "2b", 0.5, 0, 0.2757], ["Si", "2a", 0, 0, 0.7101], ["Si", "2b", 0.5, 0, 0.5793]], "relaxed_in": "r²SCAN", "before_relaxation": {"source": "a calculated one from the Open Quantum Materials Database", "space_group": "Amm2", "cell": {"a": 3.968, "b": 4.659, "c": 11.143}, "sites": [["Sr", "2a", 0, 0, 0], ["Ca", "2b", 0.5, 0, 0.2781], ["Si", "2a", 0, 0, 0.7115], ["Si", "2b", 0.5, 0, 0.5797]]}}, "values": {"formation_energy_eV_per_atom": -0.565, "energy_above_hull_meV_per_atom": 13, "cohesive_energy_eV_per_atom": 3.87, "band_gap_eV": 0.0, "states_at_fermi_level_per_eV_per_atom": 0.31, "unenhanced_sommerfeld_coefficient_mJ_per_K2_per_mol_of_atoms": 0.74, "density_g_per_cm3": 2.96, "volume_Å3_per_atom": 25.77, "magnetic_order": "none", "dimensions_of_bonding": 3, "is_polar": true, "nearest_neighbours_Å": {"Si–Si": 2.46, "Ca–Si": 3.15, "Sr–Si": 3.19}, "neighbours": {"Sr": "7 Si (4 at 3.19, 1 at 3.22 and 2 at 3.30 Å) and 6 Ca (2 at 3.65 and 4 at 3.95 Å)", "Ca": "7 Si (4 at 3.15, 2 at 3.19 and 1 at 3.37 Å), 6 Sr (2 at 3.65 and 4 at 3.95 Å) and 2 Ca at 3.98 Å", "Si1": "2 Si at 2.46 Å (108° apart), 4 Ca at 3.15 Å and 3 Sr (1 at 3.22 and 2 at 3.30 Å)", "Si2": "2 Si at 2.46 Å (108° apart), 4 Sr at 3.19 Å and 3 Ca (2 at 3.19 and 1 at 3.37 Å)"}, "shortest_distances_of_other_pairs_Å": {"Sr–Sr": 3.98}, "lowest_mixture_of_other_formulas": [{"formula": "CaSi", "space_group": "Cmcm", "share_of_atoms": 0.5, "formation_energy_eV_per_atom": -0.609, "structure_is_from": "the Materials Project"}, {"formula": "SrSi", "space_group": "Cmcm", "share_of_atoms": 0.5, "formation_energy_eV_per_atom": -0.547, "structure_is_from": "the Materials Project"}], "energy_above_that_mixture_meV_per_atom": 13}, "notes_on_the_results": {"notes": ["The relaxed crystal is itself among the listed phases, one from OQMD.", "No moments survive from a start with parallel spins."]}, "run_times": {"relaxation_and_ground_state": ["The learned potential PET-MAD, first guess at the structure, which DFT may not use (4 atoms): 11 s on 4 vCPUs (AMD EPYC).", "r²SCAN single point, 3 runs (4 atoms): from 4 s (336 k-points, light settings) to 9 s (336 k-points, spin-polarised, light settings) on 4 vCPUs (AMD EPYC), summing to 19 s.", "r²SCAN relaxation (4 atoms, 420 k-points, 4 steps): 12 s on 4 vCPUs (AMD EPYC).", "r²SCAN relaxation (4 atoms, 2,016 k-points, 5 steps): 16 s on 16 vCPUs (AMD EPYC).", "r²SCAN single point with band energies (4 atoms, 448 k-points, bands at 316 k-points): 15 s on 4 vCPUs (AMD EPYC).", "Together these used 8.1 vCPU-minutes."]}}